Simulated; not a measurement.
{"material": "amorphous Al₉₅Zr₅ oxide", "nominal_atomic_percent": {"Al": 37.62, "O": 60.4, "Zr": 1.98}, "how_its_cells_were_made": "The learned potential PET-MAD-S 1.6 cooled 6 melts of about 101 atoms (starting temperature 3200 to 3300 K) at 70 to 73 K/ps, with its pressure corrected to DFT's, to 45% of their starting temperature, and then to 300 K in a few ps. VASP, in r²SCAN+rVV10 without spin, then relaxed each glass's atoms and volume at 0 K. Springs kept the hot anions from pairing. So fast a quench leaves more disorder than a real glass has, and the composition may really crystallise or unmix.", "cell": "Number 4 of 6. One cell's values scatter about the glass's.", "atoms_in_the_cell": {"Al": 38, "O": 61, "Zr": 2}, "structure": {"method": "A learned potential's quench, last relaxed in r²SCAN+rVV10 by our DFT code.", "cubic_cell_side_angstrom": 10.291, "positions_angstrom": {"Al": [[6.18, 8.11, 5.89], [3.08, 2.93, 3.87], [1.4, 0.66, 6.68], [0.9, 8.02, 6.08], [4.57, 0.01, 4.11], [5.46, 4.06, 0.42], [5.59, 6.8, 0.36], [9.51, 4.0, 7.2], [9.7, 0.77, 2.18], [3.44, 5.49, 2.43], [7.46, 2.98, 2.62], [2.02, 4.9, 6.11], [4.99, 1.54, 1.25], [8.34, 5.58, 2.41], [0.67, 3.77, 1.94], [4.88, 9.53, 10.12], [7.07, 0.0, 3.21], [0.3, 2.46, 4.73], [8.64, 3.82, 9.95], [1.97, 0.04, 0.72], [8.16, 8.01, 0.82], [3.79, 5.48, 8.39], [6.28, 3.11, 7.91], [3.47, 8.54, 7.58], [2.61, 7.38, 0.07], [9.42, 8.36, 3.52], [8.67, 1.39, 7.45], [8.91, 6.65, 7.84], [1.83, 10.14, 3.83], [7.27, 8.79, 8.35], [7.79, 5.7, 5.02], [6.02, 2.38, 5.25], [7.72, 0.42, 0.34], [3.35, 7.41, 4.82], [5.0, 4.99, 5.36], [0.89, 4.84, 9.25], [5.31, 0.65, 7.3], [0.66, 6.63, 1.56]], "O": [[5.42, 0.5, 2.65], [3.24, 9.02, 4.08], [0.6, 8.62, 4.45], [6.97, 1.69, 6.99], [4.84, 5.47, 1.42], [5.25, 5.52, 9.33], [1.9, 6.65, 5.62], [3.66, 0.35, 0.71], [2.64, 4.35, 9.11], [2.02, 9.26, 6.82], [9.01, 2.8, 8.47], [7.17, 1.82, 4.03], [7.69, 4.5, 3.72], [6.0, 0.68, 10.28], [10.11, 0.34, 7.37], [4.15, 9.91, 8.44], [1.59, 8.81, 10.21], [5.91, 3.01, 1.82], [8.87, 10.03, 3.45], [6.2, 3.92, 6.32], [8.82, 5.42, 6.41], [10.23, 5.32, 2.43], [1.71, 3.61, 4.92], [7.27, 6.57, 1.23], [9.45, 2.65, 6.04], [8.13, 0.08, 8.79], [0.87, 4.63, 7.4], [2.46, 3.95, 2.45], [0.96, 0.86, 5.01], [1.1, 0.08, 2.25], [4.21, 7.99, 0.55], [6.23, 8.28, 9.67], [6.18, 6.34, 5.29], [9.25, 5.23, 8.91], [6.17, 9.18, 4.41], [7.34, 9.36, 1.54], [8.74, 7.96, 9.42], [2.36, 6.81, 1.92], [3.89, 5.92, 4.09], [4.79, 2.2, 8.08], [10.25, 7.77, 7.49], [6.84, 3.59, 9.52], [9.69, 7.83, 1.8], [3.72, 5.02, 6.67], [6.24, 9.47, 7.1], [1.11, 6.32, 10.17], [8.16, 1.58, 1.64], [0.01, 2.44, 2.96], [8.51, 6.9, 3.9], [7.55, 7.53, 7.13], [3.1, 7.12, 8.58], [4.88, 0.98, 5.6], [9.54, 10.25, 0.51], [4.36, 7.89, 6.21], [4.16, 2.85, 0.27], [8.27, 4.12, 1.36], [2.29, 1.99, 7.2], [1.42, 0.97, 9.62], [3.1, 1.2, 3.64], [4.66, 3.44, 4.45], [0.32, 3.65, 0.2]], "Zr": [[2.93, 2.24, 9.05], [10.23, 9.48, 9.07]]}}, "density": {"method": "The volume that VASP's r²SCAN+rVV10 gave after the learned potential's quench.", "known_error": "It was 4% from the measured density (root mean square) in 45 oxide glasses and dense films.", "g_per_cm3": 3.33}, "thermal_conductivity": {"method": "Calculated by the harmonic theory of Allen and Feldman, in r²SCAN+rVV10 without spin, by our plane-wave PAW DFT code. That relaxed the cell's atoms again at its volume, to 0.003 eV/Å, and found its force constants by perturbation theory, at 500 eV and Γ. They were interpolated to 4×4×4 wavevectors, with the long-ranged forces of the Born charges. A mode's diffusivity sums its couplings to the others by the heat flux, and we gave that sum's delta function a Gaussian's standard deviation of 1.5 meV, which is four spacings of the lower half of the modes. The modes have Bose–Einstein statistics, and the structure is frozen at every temperature. Anharmonicity, the long free paths of sound waves, any electrons' heat and a film's interfaces are left out.", "known_error": "It usually reads low, and it failed its check on films. For about 55 bulk oxide glasses at room temperature, it gave a median 0.8 of the measured value, and 0.65 to 1.1 for eight in ten. About a quarter of those were measured as diffusivities, which we multiplied by our own heat capacities. For 19 oxide and nitride films the median was 0.8 too, but that range was 0.5 to 1.6, and it predicted the changes between one laboratory's films no better than assuming none. In–Zn and In–Ga–Zn oxides read 0.45 to 0.75, and no oxide of Hf or Zr could be checked. Other temperatures are nearly unchecked, and the cold values can be much lower still, as Si₃N₄'s was at 100 K.", "cautions": ["Some of these results are doubtful; see the notes after them."], "at_300_k_w_per_m_k": 1.5, "along_x_y_and_z_at_300_k_w_per_m_k": [1.47, 1.65, 1.37], "by_temperature_w_per_m_k": {"100 K": 0.557, "150 K": 0.894, "200 K": 1.16, "250 K": 1.36, "300 K": 1.5, "400 K": 1.69, "500 K": 1.8, "600 K": 1.86}, "notes_on_the_results": {"cautions": ["In this cell, halving or doubling the Gaussian changes the value at 100 K by 12%."]}}, "dielectric_response": {"method": "Perturbation theory in r²SCAN+rVV10 by our DFT code, on a shifted 2×2×2 mesh, with the ions' part from the harmonic modes at Γ. One soft mode can dominate that part in a cell.", "known_error": "These weren't themselves checked against measurements. In 356 oxide cells both constants were a median 2% above those of a method in VASP, whose static constant erred by about 25% against measured oxides. That one was 1.6 to 1.8 times too high for five of nine films with much La or Zr, and only 0.4 to 0.6 of the four highest measured constants, those of Nb₂O₅, SrTa₂O₆, LaLuO₃ and a bismuth borate.", "electronic_dielectric_constant": 2.93, "static_dielectric_constant": 9.26, "mean_born_charges_e": {"Al": 2.78, "O": -1.88, "Zr": 4.59}}, "run_times": ["r²SCAN+rVV10 relaxation, perturbation theory with a field and Allen–Feldman sums in our DFT code (101 atoms): 368 s on 16 vCPUs (AMD EPYC)."]}